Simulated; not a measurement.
{"material": "YGa on Si(001)", "family": "metallic compounds on silicon and germanium", "design": {"semiconductor": "Si", "face": "(001)", "contact": "YGa"}, "name": "YGa on Si(001)", "semiconductor": "Si", "semiconductor_face": "(001)", "contact": "YGa", "contact_structure": "relaxed from COD 2310244", "contact_space_group": "Cmcm", "spin": "none, so any magnetic order is left out", "terminating_element": null, "segregated_element": null, "method": "Periodic cells of alternating semiconductor and contact, each with two interfaces and its own orientation of the contact, which takes the strain. The learned potential PET-MAD chose each cell's endings and arrangement. Our DFT code then relaxed all but the semiconductor's middle in r²SCAN (PAW, 480 eV). A barrier joins r²SCAN's Fermi level to the bulk's HSE06 band edges through the electrostatic potential in that middle, with spin–orbit coupling in the valence edge. It and the interface energy are means of the cell's two interfaces. The interface energy is against the bulk semiconductor and the strained contact, whose strain energy is the learned potential's, at the chemical potentials given, which are in the middle of any range that is left free, and against the pure element for any added atoms. That with no reservoir has each cell at the potentials that favour it least, of those that the two crystals allow. A relaxation has settled once its forces are under 0.12 eV/Å and the next step promises under 0.03 eV, or once they are under 0.35 eV/Å and two steps have gained under 0.03 eV.", "check_against_measurements": {"summary": "This method failed its comparison with measurements on such contacts. Against published barriers of 12 compound contacts on Si and Ge, half of them sputtered nitrides and most with one reading, it was 0.30 eV off (root mean square). The difference between two contacts was 0.36 eV off, which is worse than the 0.26 eV of predicting none, and had the right sign in only 7 of 18 pairs that differ by 0.2 eV or more. Three of the nitrides, including the worst miss, had an amorphous layer at the interface, which the calculation lacks, but it fails without them too. SiGe and interface energies are unchecked. So these values are this method's, and aren't known to be a real contact's.", "properties": {}}, "notes": ["every interface is clean and at 0 K; the search lets the outer 3 to 4 Å of each crystal mix, which for a reactive metal can take up most or all of the contact, as that may be only 11 Å thick", "the search is short and can miss the lowest arrangement, and the barriers have no image lowering or band bending", "the k-mesh is shifted to leave out the zone's centre, so states at a band's very edge aren't sampled; a negative barrier means that the Fermi level lies in the band, and its size is rough", "VASP supplied the band edges' small steps from the k-mesh to the true extrema, and the spin–orbit shift"], "caution": "Some of these results are doubtful; see the notes after them.", "electron_barrier_eV": 0.18, "hole_barrier_eV": 0.94, "hse06_band_gap_eV": 1.12, "interface_energy_J_per_m2": 0.09, "interface_energy_with_no_reservoir_J_per_m2": 0.72, "values_are": "means over the cells", "cells_without_a_result": 0, "barrier_standard_error_eV": 0.08, "barrier_standard_error_is": "from the difference between a cell's two interfaces", "chemical_potentials_against_the_elements_eV": {"Si": 0.0, "Y": -0.78, "Ga": -0.78}, "cells": [{"contact_face": "(010)", "contact_strains_percent": [5.8, -0.9], "area_angstrom2": 74.0, "formula": "Ga16Si83Y26", "electron_barrier_eV": 0.2, "hole_barrier_eV": 0.92, "interface_energy_J_per_m2": -0.09, "rough_electron_barriers_at_the_semiconductors_upper_and_lower_faces_from_the_field_in_its_middle_eV": [0.39, 0.01], "k_mesh": [4, 4, 1], "largest_force_eV_per_angstrom": 0.035, "relaxation_settled": true, "thickest_mixed_layer_angstrom": 2.5, "contact_atoms": 42, "contact_atoms_over_3.6_angstrom_from_the_semiconductors": 21, "structure_from_the_learned_potential": {"lattice_angstrom": [[3.846, 7.693, 0.0], [-7.693, 3.846, 0.0], [0.608, 4.281, 36.791]], "species": ["Ga", "Ga", "Ga", "Ga", "Y", "Y", "Y", "Y", "Si", "Si", "Si", "Si", "Y", "Y", "Y", "Y", "Y", "Si", "Si", "Si", "Si", "Si", "Si", "Si", "Si", "Si", "Si", "Si", "Si", "Si", "Si", "Si", "Si", "Si", "Si", "Si", "Si", "Si", "Si", "Si", "Si", "Si", "Si", "Si", "Si", "Si", "Si", "Si", "Si", "Si", "Si", "Si", "Si", "Si", "Si", "Si", "Si", "Si", "Si", "Si", "Si", "Si", "Si", "Si", "Si", "Si", "Si", "Si", "Si", "Si", "Si", "Si", "Si", "Si", "Si", "Si", "Si", "Si", "Si", "Si", "Si", "Si", "Si", "Si", "Si", "Si", "Si", "Y", "Si", "Si", "Si", "Si", "Si", "Si", "Si", "Si", "Si", "Y", "Y", "Y", "Y", "Y", "Y", "Y", "Y", "Ga", "Ga", "Ga", "Ga", "Ga", "Ga", "Ga", "Ga", "Y", "Y", "Y", "Y", "Y", "Y", "Y", "Y", "Ga", "Ga", "Ga", "Ga"], "cartesian_positions_angstrom": [[-3.983, 6.167, -14.371], [-2.112, 10.022, -14.237], [1.717, 8.095, -13.946], [-0.083, 4.21, -13.854], [-1.312, 7.224, -13.38], [-6.847, 5.057, -13.207], [-3.11, 3.363, -13.22], [-4.869, 9.041, -13.116], [-4.315, 6.163, -12.01], [-2.066, 9.836, -11.716], [-1.664, 1.457, -11.504], [-2.046, 5.695, -11.111], [0.026, 3.731, -10.571], [-0.018, 7.809, -10.186], [-3.929, 3.869, -9.913], [-3.814, 11.441, -9.809], [-3.734, 7.773, -9.767], [1.805, 5.733, -9.048], [-1.897, 1.963, -8.988], [-5.793, 5.81, -8.888], [-1.844, 9.618, -8.748], [-1.769, 5.737, -8.79], [1.888, 7.676, -7.571], [1.866, 3.883, -7.51], [-1.9, 3.791, -7.481], [-5.755, 3.917, -7.406], [-1.88, 7.692, -7.403], [0.045, 7.691, -6.099], [-3.821, 3.853, -6.102], [-3.879, 7.692, -6.134], [-7.732, 3.839, -6.143], [-0.0, 3.85, -6.098], [0.0, 9.616, -4.76], [-3.846, 5.77, -4.76], [-3.846, 9.616, -4.76], [0.0, 1.923, -4.76], [0.0, 5.77, -4.76], [1.923, 5.77, -3.4], [-1.923, 1.923, -3.4], [-1.923, 5.77, -3.4], [-1.923, 9.616, -3.4], [-5.77, 5.77, -3.4], [1.923, 7.693, -2.04], [-1.923, 3.846, -2.04], [-1.923, 7.693, -2.04], [-5.77, 3.846, -2.04], [-5.77, 7.693, -2.04], [-3.846, 7.693, -0.68], [-7.693, 3.846, -0.68], [0.0, 3.846, -0.68], [0.0, 7.693, -0.68], [-3.846, 3.846, -0.68], [-3.846, 9.616, 0.68], [0.0, 1.923, 0.68], [0.0, 5.77, 0.68], [0.0, 9.616, 0.68], [-3.846, 5.77, 0.68], [-1.923, 5.77, 2.04], [-1.923, 9.616, 2.04], [-5.77, 5.77, 2.04], [1.923, 5.77, 2.04], [-1.923, 1.923, 2.04], [-1.923, 7.693, 3.4], [-5.77, 3.846, 3.4], [-5.77, 7.693, 3.4], [1.923, 7.693, 3.4], [-1.923, 3.846, 3.4], [0.0, 3.846, 4.76], [0.0, 7.693, 4.76], [-3.846, 3.846, 4.76], [-3.846, 7.693, 4.76], [-3.846, 11.539, 4.76], [0.013, 5.771, 6.126], [-0.039, 9.602, 6.104], [-3.818, 5.8, 6.163], [-3.908, 9.6, 6.122], [0.052, 1.93, 6.098], [-1.899, 1.857, 7.352], [-1.993, 9.556, 7.457], [1.88, 5.777, 7.536], [-1.866, 5.795, 7.536], [-5.748, 5.842, 7.542], [-1.94, 3.708, 8.738], [-5.82, 3.804, 8.767], [1.99, 7.732, 8.837], [-1.9, 7.755, 9.002], [1.742, 3.975, 9.057], [-3.775, 5.775, 9.883], [-3.878, 3.044, 9.981], [0.113, 8.382, 10.108], [0.056, 0.314, 10.201], [-0.256, 3.543, 10.334], [-4.534, 8.376, 10.908], [-3.566, 10.339, 12.078], [-1.507, 4.712, 12.118], [-5.207, 6.618, 12.358], [0.494, 8.569, 12.41], [-2.223, 7.574, 12.543], [1.216, 5.682, 12.679], [-0.499, 1.812, 12.668], [-4.403, 3.726, 12.753], [-3.432, 10.418, 15.071], [-1.478, 4.67, 15.104], [-5.314, 6.624, 15.181], [0.434, 8.53, 15.159], [-2.431, 7.568, 15.774], [1.396, 5.631, 15.788], [-0.514, 1.794, 15.786], [-4.36, 3.714, 15.81], [-3.39, 5.646, 17.409], [0.428, 3.723, 17.414], [-1.489, 9.486, 17.407], [2.371, 7.559, 17.39], [-2.437, 2.766, 18.115], [-6.297, 4.665, 18.07], [-0.521, 6.587, 18.108], [-4.362, 8.534, 18.072], [-3.344, 5.638, 20.499], [0.366, 3.744, 20.521], [-1.402, 9.413, 20.491], [2.3, 7.587, 20.482], [-2.444, 2.719, 21.31], [-6.329, 4.725, 21.062], [-0.508, 6.614, 21.302], [-4.386, 8.517, 21.08]]}, "structure_relaxed_in_r2scan": {"lattice_angstrom": [[3.846, 7.693, 0.0], [-7.693, 3.846, 0.0], [0.498, 4.254, 36.856]], "species": ["Ga", "Ga", "Ga", "Ga", "Y", "Y", "Y", "Y", "Si", "Si", "Si", "Si", "Y", "Y", "Y", "Y", "Y", "Si", "Si", "Si", "Si", "Si", "Si", "Si", "Si", "Si", "Si", "Si", "Si", "Si", "Si", "Si", "Si", "Si", "Si", "Si", "Si", "Si", "Si", "Si", "Si", "Si", "Si", "Si", "Si", "Si", "Si", "Si", "Si", "Si", "Si", "Si", "Si", "Si", "Si", "Si", "Si", "Si", "Si", "Si", "Si", "Si", "Si", "Si", "Si", "Si", "Si", "Si", "Si", "Si", "Si", "Si", "Si", "Si", "Si", "Si", "Si", "Si", "Si", "Si", "Si", "Si", "Si", "Si", "Si", "Si", "Si", "Y", "Si", "Si", "Si", "Si", "Si", "Si", "Si", "Si", "Si", "Y", "Y", "Y", "Y", "Y", "Y", "Y", "Y", "Ga", "Ga", "Ga", "Ga", "Ga", "Ga", "Ga", "Ga", "Y", "Y", "Y", "Y", "Y", "Y", "Y", "Y", "Ga", "Ga", "Ga", "Ga"], "cartesian_positions_angstrom": [[-3.883, 6.199, -14.442], [-2.023, 10.073, -14.301], [1.838, 8.17, -14.183], [-0.001, 4.239, -13.912], [-1.175, 7.298, -13.386], [-6.732, 5.106, -13.283], [-3.021, 3.36, -13.284], [-4.761, 9.079, -13.2], [-4.173, 6.156, -12.092], [-2.022, 9.863, -11.79], [-1.632, 1.093, -11.829], [-1.995, 5.68, -11.165], [-0.066, 3.598, -10.64], [-0.004, 7.853, -10.096], [-3.954, 3.882, -9.944], [-3.836, 11.42, -9.859], [-3.742, 7.738, -9.801], [1.79, 5.708, -9.04], [-1.878, 1.992, -8.931], [-5.81, 5.802, -8.881], [-1.846, 9.618, -8.729], [-1.778, 5.703, -8.828], [1.881, 7.696, -7.571], [1.843, 3.874, -7.509], [-1.918, 3.795, -7.444], [-5.769, 3.896, -7.411], [-1.913, 7.67, -7.421], [0.02, 7.683, -6.116], [-3.841, 3.86, -6.086], [-3.9, 7.688, -6.129], [-7.743, 3.84, -6.141], [-0.016, 3.853, -6.089], [0.0, 9.616, -4.76], [-3.846, 5.77, -4.76], [-3.846, 9.616, -4.76], [0.0, 1.923, -4.76], [0.0, 5.77, -4.76], [1.923, 5.77, -3.4], [-1.923, 1.923, -3.4], [-1.923, 5.77, -3.4], [-1.923, 9.616, -3.4], [-5.77, 5.77, -3.4], [1.923, 7.693, -2.04], [-1.923, 3.846, -2.04], [-1.923, 7.693, -2.04], [-5.77, 3.846, -2.04], [-5.77, 7.693, -2.04], [-3.846, 7.693, -0.68], [-7.693, 3.846, -0.68], [0.0, 3.846, -0.68], [0.0, 7.693, -0.68], [-3.846, 3.846, -0.68], [-3.846, 9.616, 0.68], [0.0, 1.923, 0.68], [0.0, 5.77, 0.68], [0.0, 9.616, 0.68], [-3.846, 5.77, 0.68], [-1.923, 5.77, 2.04], [-1.923, 9.616, 2.04], [-5.77, 5.77, 2.04], [1.923, 5.77, 2.04], [-1.923, 1.923, 2.04], [-1.923, 7.693, 3.4], [-5.77, 3.846, 3.4], [-5.77, 7.693, 3.4], [1.923, 7.693, 3.4], [-1.923, 3.846, 3.4], [0.0, 3.846, 4.76], [0.0, 7.693, 4.76], [-3.846, 3.846, 4.76], [-3.846, 7.693, 4.76], [-3.846, 11.539, 4.76], [0.01, 5.768, 6.124], [-0.039, 9.6, 6.111], [-3.819, 5.801, 6.156], [-3.907, 9.598, 6.129], [0.042, 1.93, 6.092], [-1.899, 1.875, 7.361], [-1.991, 9.546, 7.467], [1.873, 5.784, 7.542], [-1.868, 5.832, 7.529], [-5.765, 5.85, 7.519], [-1.946, 3.745, 8.718], [-5.846, 3.812, 8.751], [1.991, 7.747, 8.85], [-1.9, 7.755, 9.017], [1.726, 4.004, 9.085], [-3.823, 5.818, 9.876], [-3.889, 3.077, 9.924], [0.106, 8.425, 10.106], [0.055, 0.303, 10.207], [-0.277, 3.561, 10.327], [-4.57, 8.435, 10.922], [-3.522, 10.33, 12.124], [-1.489, 4.712, 12.142], [-5.175, 6.628, 12.358], [0.495, 8.534, 12.424], [-2.237, 7.587, 12.512], [1.237, 5.668, 12.708], [-0.472, 1.79, 12.617], [-4.36, 3.706, 12.724], [-3.411, 10.441, 15.046], [-1.452, 4.667, 15.076], [-5.311, 6.617, 15.168], [0.447, 8.53, 15.155], [-2.419, 7.579, 15.779], [1.416, 5.632, 15.829], [-0.493, 1.789, 15.776], [-4.335, 3.719, 15.802], [-3.375, 5.641, 17.404], [0.434, 3.715, 17.413], [-1.461, 9.491, 17.413], [2.401, 7.562, 17.401], [-2.424, 2.768, 18.076], [-6.278, 4.663, 18.042], [-0.506, 6.602, 18.064], [-4.346, 8.535, 18.036], [-3.357, 5.648, 20.47], [0.409, 3.726, 20.461], [-1.367, 9.437, 20.501], [2.305, 7.61, 20.465], [-2.416, 2.724, 21.299], [-6.283, 4.708, 21.044], [-0.486, 6.623, 21.204], [-4.362, 8.51, 21.047]]}}, {"contact_face": "(110)", "contact_strains_percent": [-1.2, -5.4], "area_angstrom2": 88.8, "formula": "Ga24Si108Y33", "electron_barrier_eV": 0.26, "hole_barrier_eV": 0.86, "interface_energy_J_per_m2": 0.07, "rough_electron_barriers_at_the_semiconductors_upper_and_lower_faces_from_the_field_in_its_middle_eV": [0.13, 0.4], "k_mesh": [4, 2, 1], "largest_force_eV_per_angstrom": 0.032, "relaxation_settled": true, "thickest_mixed_layer_angstrom": 1.6, "contact_atoms": 57, "contact_atoms_over_3.6_angstrom_from_the_semiconductors": 40, "structure_from_the_learned_potential": {"lattice_angstrom": [[7.693, 0.0, 0.0], [0.0, 11.539, 0.0], [-3.854, 0.147, 39.786]], "species": ["Ga", "Ga", "Ga", "Ga", "Ga", "Ga", "Ga", "Ga", "Y", "Y", "Y", "Y", "Y", "Y", "Y", "Y", "Si", "Si", "Si", "Si", "Si", "Si", "Si", "Si", "Si", "Si", "Si", "Si", "Si", "Si", "Si", "Si", "Si", "Si", "Si", "Si", "Si", "Si", "Si", "Si", "Si", "Si", "Si", "Si", "Si", "Si", "Si", "Si", "Si", "Si", "Si", "Si", "Si", "Si", "Si", "Si", "Si", "Si", "Si", "Si", "Si", "Si", "Si", "Si", "Si", "Si", "Si", "Si", "Si", "Si", "Si", "Si", "Si", "Si", "Si", "Si", "Si", "Si", "Si", "Si", "Si", "Si", "Si", "Si", "Si", "Si", "Si", "Si", "Si", "Si", "Si", "Si", "Si", "Si", "Si", "Si", "Si", "Si", "Si", "Si", "Si", "Si", "Si", "Si", "Si", "Si", "Si", "Si", "Si", "Si", "Si", "Si", "Si", "Si", "Si", "Si", "Si", "Si", "Y", "Si", "Si", "Si", "Si", "Si", "Si", "Y", "Y", "Y", "Y", "Y", "Y", "Y", "Y", "Ga", "Ga", "Ga", "Ga", "Ga", "Ga", "Ga", "Ga", "Y", "Y", "Y", "Y", "Y", "Y", "Y", "Y", "Ga", "Ga", "Ga", "Ga", "Ga", "Ga", "Ga", "Ga", "Y", "Y", "Y", "Y", "Y", "Y", "Y", "Y"], "cartesian_positions_angstrom": [[5.773, 8.061, -14.695], [1.926, 8.061, -14.696], [1.927, 2.402, -14.488], [5.774, 2.402, -14.489], [7.698, 0.854, -13.97], [3.852, 0.854, -13.97], [3.849, 6.617, -13.88], [7.696, 6.617, -13.88], [7.694, 9.621, -13.22], [3.848, 9.621, -13.22], [3.848, 3.835, -12.779], [7.694, 3.835, -12.779], [5.772, 0.656, -11.545], [1.925, 0.656, -11.545], [5.771, 7.172, -11.47], [1.924, 7.172, -11.47], [3.851, 9.643, -10.413], [7.697, 9.643, -10.413], [3.852, 2.585, -10.139], [0.005, 2.585, -10.139], [3.852, 5.139, -10.133], [7.699, 5.139, -10.133], [5.774, 9.625, -8.975], [1.928, 9.625, -8.975], [5.776, 2.039, -8.808], [1.929, 2.039, -8.808], [5.775, 5.66, -8.796], [1.928, 5.66, -8.795], [5.773, 7.701, -7.555], [1.927, 7.701, -7.555], [5.771, 11.543, -7.553], [1.924, 11.543, -7.553], [1.924, 3.846, -7.346], [5.771, 3.846, -7.346], [3.848, 0.003, -6.162], [3.848, 3.846, -6.051], [3.85, 7.691, -6.163], [0.001, 0.003, -6.162], [0.002, 3.846, -6.051], [0.003, 7.691, -6.163], [3.846, 1.923, -4.76], [3.846, 5.77, -4.76], [3.846, 9.616, -4.76], [0.0, 1.923, -4.76], [0.0, 5.77, -4.76], [0.0, 9.616, -4.76], [5.77, 9.616, -3.4], [5.77, 1.923, -3.4], [5.77, 5.77, -3.4], [1.923, 9.616, -3.4], [1.923, 1.923, -3.4], [1.923, 5.77, -3.4], [5.77, 11.539, -2.04], [5.77, 3.846, -2.04], [5.77, 7.693, -2.04], [1.923, 11.539, -2.04], [1.923, 3.846, -2.04], [1.923, 7.693, -2.04], [0.0, 7.693, -0.68], [0.0, 0.0, -0.68], [0.0, 3.846, -0.68], [3.846, 7.693, -0.68], [3.846, 0.0, -0.68], [3.846, 3.846, -0.68], [0.0, 9.616, 0.68], [0.0, 1.923, 0.68], [0.0, 5.77, 0.68], [3.846, 9.616, 0.68], [3.846, 1.923, 0.68], [3.846, 5.77, 0.68], [1.923, 5.77, 2.04], [1.923, 9.616, 2.04], [1.923, 1.923, 2.04], [5.77, 5.77, 2.04], [5.77, 9.616, 2.04], [5.77, 1.923, 2.04], [1.923, 7.693, 3.4], [1.923, 11.539, 3.4], [1.923, 3.846, 3.4], [5.77, 7.693, 3.4], [5.77, 11.539, 3.4], [5.77, 3.846, 3.4], [3.846, 3.846, 4.76], [3.846, 7.693, 4.76], [3.846, 0.0, 4.76], [0.0, 3.846, 4.76], [0.0, 7.693, 4.76], [0.0, 0.0, 4.76], [3.824, 5.762, 6.106], [3.83, 9.623, 6.12], [3.835, 1.922, 6.144], [7.711, 5.762, 6.106], [7.706, 9.623, 6.12], [7.701, 1.922, 6.143], [5.767, 5.799, 7.405], [5.767, 9.601, 7.44], [5.768, 1.883, 7.498], [1.92, 5.751, 7.502], [1.921, 9.662, 7.517], [1.921, 1.904, 7.547], [5.768, 3.899, 8.742], [1.918, 7.694, 8.8], [5.765, 7.682, 8.791], [5.766, 11.465, 8.844], [1.92, 3.833, 8.924], [1.919, 0.023, 8.979], [3.839, 7.675, 10.125], [-0.003, 7.676, 10.125], [7.575, 3.893, 10.228], [3.959, 3.895, 10.228], [3.905, 11.51, 10.299], [7.627, 11.512, 10.298], [4.554, 1.91, 11.528], [6.977, 1.911, 11.529], [7.68, 9.503, 11.59], [3.849, 9.5, 11.59], [7.657, 5.884, 11.655], [3.877, 5.883, 11.654], [1.919, 3.297, 12.197], [1.919, 8.979, 12.923], [5.765, 8.972, 12.943], [1.92, 6.452, 12.991], [5.766, 6.54, 12.999], [3.958, 2.139, 13.778], [7.576, 2.137, 13.779], [7.69, 10.737, 14.466], [3.836, 10.74, 14.467], [7.654, 4.975, 14.695], [3.872, 4.976, 14.696], [1.914, 7.88, 15.697], [5.76, 7.878, 15.722], [1.917, 2.166, 15.754], [5.765, 2.112, 15.974], [1.918, 10.899, 16.815], [5.764, 10.851, 16.846], [1.918, 5.102, 16.964], [5.766, 5.072, 16.983], [3.829, 9.322, 17.436], [0.005, 9.322, 17.437], [3.813, 3.575, 17.641], [0.025, 3.574, 17.642], [3.83, 0.729, 18.73], [3.842, 6.53, 18.728], [7.703, 0.729, 18.73], [7.689, 6.53, 18.728], [1.92, 9.521, 19.798], [1.918, 3.753, 19.934], [5.766, 9.52, 19.799], [5.764, 3.745, 19.918], [1.919, 6.704, 21.029], [1.921, 0.949, 21.054], [5.766, 6.703, 21.028], [5.767, 0.951, 21.046], [3.844, 5.174, 21.742], [3.846, 10.919, 21.633], [7.687, 5.174, 21.741], [7.69, 10.919, 21.633], [3.845, 2.36, 22.922], [3.841, 8.121, 22.831], [7.688, 2.36, 22.922], [7.689, 8.121, 22.831], [1.92, 11.155, 23.922], [1.918, 5.338, 24.069], [5.767, 11.155, 23.923], [5.764, 5.338, 24.069]]}, "structure_relaxed_in_r2scan": {"lattice_angstrom": [[7.693, 0.0, 0.0], [0.0, 11.539, 0.0], [-3.849, 0.186, 39.784]], "species": ["Ga", "Ga", "Ga", "Ga", "Ga", "Ga", "Ga", "Ga", "Y", "Y", "Y", "Y", "Y", "Y", "Y", "Y", "Si", "Si", "Si", "Si", "Si", "Si", "Si", "Si", "Si", "Si", "Si", "Si", "Si", "Si", "Si", "Si", "Si", "Si", "Si", "Si", "Si", "Si", "Si", "Si", "Si", "Si", "Si", "Si", "Si", "Si", "Si", "Si", "Si", "Si", "Si", "Si", "Si", "Si", "Si", "Si", "Si", "Si", "Si", "Si", "Si", "Si", "Si", "Si", "Si", "Si", "Si", "Si", "Si", "Si", "Si", "Si", "Si", "Si", "Si", "Si", "Si", "Si", "Si", "Si", "Si", "Si", "Si", "Si", "Si", "Si", "Si", "Si", "Si", "Si", "Si", "Si", "Si", "Si", "Si", "Si", "Si", "Si", "Si", "Si", "Si", "Si", "Si", "Si", "Si", "Si", "Si", "Si", "Si", "Si", "Si", "Si", "Si", "Si", "Si", "Si", "Si", "Si", "Y", "Si", "Si", "Si", "Si", "Si", "Si", "Y", "Y", "Y", "Y", "Y", "Y", "Y", "Y", "Ga", "Ga", "Ga", "Ga", "Ga", "Ga", "Ga", "Ga", "Y", "Y", "Y", "Y", "Y", "Y", "Y", "Y", "Ga", "Ga", "Ga", "Ga", "Ga", "Ga", "Ga", "Ga", "Y", "Y", "Y", "Y", "Y", "Y", "Y", "Y"], "cartesian_positions_angstrom": [[5.77, 8.055, -14.671], [1.923, 8.055, -14.672], [1.923, 2.383, -14.528], [5.77, 2.384, -14.528], [7.693, 0.86, -13.954], [3.847, 0.86, -13.955], [3.846, 6.607, -13.914], [7.694, 6.607, -13.914], [7.694, 9.614, -13.226], [3.846, 9.614, -13.227], [3.846, 3.821, -12.827], [7.693, 3.821, -12.827], [5.77, 0.668, -11.543], [1.923, 0.665, -11.544], [5.77, 7.106, -11.52], [1.923, 7.11, -11.518], [3.846, 9.63, -10.398], [7.693, 9.63, -10.398], [3.846, 2.631, -10.156], [-0.0, 2.631, -10.156], [3.846, 5.093, -10.16], [7.693, 5.093, -10.16], [5.769, 9.614, -8.969], [1.923, 9.612, -8.968], [5.769, 2.028, -8.824], [1.923, 2.028, -8.824], [5.769, 5.67, -8.816], [1.923, 5.669, -8.816], [5.77, 7.694, -7.546], [1.923, 7.693, -7.546], [5.77, 11.538, -7.552], [1.923, 11.538, -7.552], [1.923, 3.847, -7.37], [5.77, 3.848, -7.37], [3.846, 0.002, -6.162], [3.846, 3.846, -6.06], [3.847, 7.692, -6.158], [0.0, 0.002, -6.162], [-0.0, 3.846, -6.06], [-0.0, 7.692, -6.159], [3.846, 1.923, -4.76], [3.846, 5.77, -4.76], [3.846, 9.616, -4.76], [0.0, 1.923, -4.76], [0.0, 5.77, -4.76], [0.0, 9.616, -4.76], [5.77, 9.616, -3.4], [5.77, 1.923, -3.4], [5.77, 5.77, -3.4], [1.923, 9.616, -3.4], [1.923, 1.923, -3.4], [1.923, 5.77, -3.4], [5.77, 11.539, -2.04], [5.77, 3.846, -2.04], [5.77, 7.693, -2.04], [1.923, 11.539, -2.04], [1.923, 3.846, -2.04], [1.923, 7.693, -2.04], [0.0, 7.693, -0.68], [0.0, 0.0, -0.68], [0.0, 3.846, -0.68], [3.846, 7.693, -0.68], [3.846, 0.0, -0.68], [3.846, 3.846, -0.68], [0.0, 9.616, 0.68], [0.0, 1.923, 0.68], [0.0, 5.77, 0.68], [3.846, 9.616, 0.68], [3.846, 1.923, 0.68], [3.846, 5.77, 0.68], [1.923, 5.77, 2.04], [1.923, 9.616, 2.04], [1.923, 1.923, 2.04], [5.77, 5.77, 2.04], [5.77, 9.616, 2.04], [5.77, 1.923, 2.04], [1.923, 7.693, 3.4], [1.923, 11.539, 3.4], [1.923, 3.846, 3.4], [5.77, 7.693, 3.4], [5.77, 11.539, 3.4], [5.77, 3.846, 3.4], [3.846, 3.846, 4.76], [3.846, 7.693, 4.76], [3.846, 0.0, 4.76], [0.0, 3.846, 4.76], [0.0, 7.693, 4.76], [0.0, 0.0, 4.76], [3.827, 5.767, 6.109], [3.832, 9.62, 6.128], [3.839, 1.92, 6.14], [7.712, 5.767, 6.109], [7.707, 9.62, 6.127], [7.702, 1.92, 6.139], [5.77, 5.813, 7.417], [5.77, 9.589, 7.458], [5.77, 1.885, 7.495], [1.923, 5.76, 7.505], [1.923, 9.649, 7.527], [1.923, 1.91, 7.538], [5.77, 3.897, 8.734], [1.923, 7.692, 8.835], [5.77, 7.68, 8.837], [5.77, 11.471, 8.84], [1.924, 3.838, 8.905], [1.924, 0.019, 8.961], [3.84, 7.676, 10.184], [0.006, 7.676, 10.183], [7.586, 3.914, 10.198], [3.954, 3.914, 10.198], [3.904, 11.528, 10.287], [7.636, 11.527, 10.286], [4.557, 1.934, 11.507], [6.982, 1.933, 11.507], [7.691, 9.542, 11.614], [3.847, 9.542, 11.614], [7.674, 5.854, 11.692], [3.864, 5.854, 11.692], [1.923, 3.375, 12.201], [1.923, 8.961, 12.941], [5.769, 8.957, 12.946], [1.922, 6.519, 13.075], [5.769, 6.564, 13.006], [3.995, 2.118, 13.766], [7.544, 2.116, 13.765], [7.693, 10.726, 14.532], [3.844, 10.726, 14.531], [7.658, 4.963, 14.714], [3.879, 4.963, 14.714], [1.922, 7.892, 15.755], [5.768, 7.874, 15.77], [1.922, 2.17, 15.742], [5.769, 2.11, 15.987], [1.922, 10.904, 16.86], [5.768, 10.849, 16.886], [1.922, 5.1, 16.981], [5.768, 5.101, 17.017], [3.836, 9.343, 17.462], [0.008, 9.343, 17.462], [3.82, 3.575, 17.615], [0.024, 3.575, 17.615], [3.836, 0.75, 18.728], [3.84, 6.537, 18.747], [7.7, 0.75, 18.728], [7.695, 6.537, 18.747], [1.921, 9.52, 19.817], [1.922, 3.771, 19.932], [5.768, 9.521, 19.822], [5.768, 3.768, 19.909], [1.921, 6.716, 21.064], [1.921, 0.946, 21.056], [5.768, 6.717, 21.061], [5.768, 0.948, 21.053], [3.846, 5.19, 21.714], [3.845, 10.948, 21.631], [7.689, 5.19, 21.714], [7.69, 10.948, 21.631], [3.846, 2.368, 22.907], [3.844, 8.136, 22.842], [7.689, 2.367, 22.907], [7.692, 8.136, 22.843], [1.921, 11.189, 23.938], [1.921, 5.364, 24.038], [5.768, 11.187, 23.938], [5.768, 5.363, 24.037]]}}, {"contact_face": "(130)", "contact_strains_percent": [5.8, 1.5], "area_angstrom2": 74.0, "formula": "Ga17Si85Y22", "electron_barrier_eV": 0.08, "hole_barrier_eV": 1.04, "interface_energy_J_per_m2": 0.3, "rough_electron_barriers_at_the_semiconductors_upper_and_lower_faces_from_the_field_in_its_middle_eV": [0.18, -0.02], "k_mesh": [4, 4, 1], "largest_force_eV_per_angstrom": 0.09, "relaxation_settled": true, "thickest_mixed_layer_angstrom": 2.5, "contact_atoms": 39, "contact_atoms_over_3.6_angstrom_from_the_semiconductors": 16, "structure_from_the_learned_potential": {"lattice_angstrom": [[3.846, 7.693, 0.0], [-7.693, 3.846, 0.0], [-0.408, 1.618, 35.406]], "species": ["Y", "Y", "Y", "Y", "Ga", "Ga", "Si", "Ga", "Ga", "Si", "Si", "Si", "Y", "Y", "Y", "Y", "Y", "Si", "Si", "Si", "Si", "Si", "Si", "Si", "Si", "Si", "Si", "Si", "Si", "Si", "Si", "Si", "Si", "Si", "Si", "Si", "Si", "Si", "Si", "Si", "Si", "Si", "Si", "Si", "Si", "Si", "Si", "Si", "Si", "Si", "Si", "Si", "Si", "Si", "Si", "Si", "Si", "Si", "Si", "Si", "Si", "Si", "Si", "Si", "Si", "Si", "Si", "Si", "Si", "Si", "Si", "Si", "Si", "Si", "Si", "Si", "Si", "Si", "Si", "Si", "Si", "Si", "Si", "Si", "Si", "Si", "Si", "Si", "Si", "Si", "Si", "Si", "Y", "Si", "Si", "Si", "Si", "Si", "Ga", "Y", "Si", "Y", "Y", "Y", "Ga", "Ga", "Ga", "Ga", "Y", "Y", "Y", "Y", "Ga", "Ga", "Ga", "Ga", "Y", "Y", "Y", "Y", "Ga", "Ga", "Ga", "Ga"], "cartesian_positions_angstrom": [[-7.57, 6.389, -13.748], [-5.348, 10.447, -13.86], [-3.59, 6.666, -13.334], [-5.292, 3.324, -13.399], [-2.823, 1.57, -13.492], [-0.312, 5.46, -12.953], [-2.357, 3.85, -12.271], [-3.238, 9.268, -12.106], [-5.718, 5.626, -11.422], [2.052, 5.621, -11.17], [-1.638, 1.754, -11.351], [-2.052, 5.889, -11.01], [-7.634, 3.718, -10.052], [-0.097, 7.895, -10.783], [-0.022, 3.845, -10.239], [-3.818, 3.898, -9.853], [-3.869, 7.66, -9.687], [-1.849, 9.577, -8.925], [-5.865, 5.755, -8.899], [1.726, 5.836, -8.859], [-1.905, 1.879, -8.941], [-1.733, 5.794, -8.724], [1.86, 3.857, -7.492], [-5.784, 3.797, -7.478], [1.925, 7.726, -7.495], [-1.869, 7.774, -7.428], [-1.898, 3.788, -7.49], [0.035, 7.703, -6.091], [-3.846, 3.849, -6.131], [-3.854, 7.694, -6.138], [-7.701, 3.841, -6.119], [-0.011, 3.84, -6.094], [0.0, 9.616, -4.76], [-3.846, 5.77, -4.76], [-3.846, 9.616, -4.76], [0.0, 1.923, -4.76], [0.0, 5.77, -4.76], [1.923, 5.77, -3.4], [-1.923, 1.923, -3.4], [-1.923, 5.77, -3.4], [-1.923, 9.616, -3.4], [-5.77, 5.77, -3.4], [1.923, 7.693, -2.04], [-1.923, 3.846, -2.04], [-1.923, 7.693, -2.04], [-5.77, 3.846, -2.04], [-5.77, 7.693, -2.04], [-3.846, 7.693, -0.68], [-7.693, 3.846, -0.68], [0.0, 3.846, -0.68], [0.0, 7.693, -0.68], [-3.846, 3.846, -0.68], [-3.846, 9.616, 0.68], [0.0, 1.923, 0.68], [0.0, 5.77, 0.68], [0.0, 9.616, 0.68], [-3.846, 5.77, 0.68], [-1.923, 5.77, 2.04], [-1.923, 9.616, 2.04], [-5.77, 5.77, 2.04], [1.923, 5.77, 2.04], [-1.923, 1.923, 2.04], [-1.923, 7.693, 3.4], [-5.77, 3.846, 3.4], [-5.77, 7.693, 3.4], [1.923, 7.693, 3.4], [-1.923, 3.846, 3.4], [0.0, 3.846, 4.76], [0.0, 7.693, 4.76], [-3.846, 3.846, 4.76], [-3.846, 7.693, 4.76], [-3.846, 11.539, 4.76], [0.003, 5.765, 6.114], [0.018, 9.617, 6.136], [-3.851, 5.755, 6.11], [-3.847, 9.624, 6.113], [-0.022, 1.933, 6.138], [-1.924, 5.712, 7.463], [-1.918, 9.57, 7.455], [-5.776, 5.786, 7.453], [1.921, 5.807, 7.475], [-1.929, 1.968, 7.566], [-5.78, 3.832, 8.748], [-1.93, 7.608, 8.773], [1.948, 3.88, 8.789], [1.884, 7.709, 8.907], [-1.919, 3.905, 8.989], [-3.832, 7.682, 10.132], [-0.11, 7.622, 10.239], [-3.791, 11.462, 10.203], [0.199, 3.887, 10.34], [-4.046, 3.957, 10.339], [-1.959, 2.112, 11.195], [-0.965, 9.52, 11.47], [-3.377, 9.537, 11.506], [-4.412, 5.948, 11.606], [0.111, 5.834, 11.764], [-6.857, 5.536, 11.556], [-1.844, 5.039, 13.132], [1.042, 3.676, 13.467], [0.282, 8.883, 13.406], [2.964, 7.457, 13.422], [-2.732, 7.857, 13.788], [-4.617, 4.081, 13.759], [-1.765, 2.693, 14.365], [0.145, 6.478, 14.432], [-4.782, 6.553, 15.711], [-2.848, 10.405, 15.675], [-1.953, 5.16, 16.175], [-0.045, 8.998, 16.232], [0.085, 1.69, 16.552], [2.068, 5.574, 16.562], [-4.796, 4.146, 16.926], [-2.836, 8.014, 16.936], [1.95, 7.989, 18.46], [-0.01, 4.21, 18.413], [-2.961, 10.439, 18.924], [-4.914, 6.653, 18.788], [-2.836, 3.129, 19.094], [-0.87, 7.079, 19.273], [0.027, 1.831, 19.647], [1.877, 5.597, 19.738], [-1.231, 9.417, 21.22], [-3.0, 5.628, 20.727]]}, "structure_relaxed_in_r2scan": {"lattice_angstrom": [[3.846, 7.693, 0.0], [-7.693, 3.846, 0.0], [-0.451, 1.671, 35.426]], "species": ["Y", "Y", "Y", "Y", "Ga", "Ga", "Si", "Ga", "Ga", "Si", "Si", "Si", "Y", "Y", "Y", "Y", "Y", "Si", "Si", "Si", "Si", "Si", "Si", "Si", "Si", "Si", "Si", "Si", "Si", "Si", "Si", "Si", "Si", "Si", "Si", "Si", "Si", "Si", "Si", "Si", "Si", "Si", "Si", "Si", "Si", "Si", "Si", "Si", "Si", "Si", "Si", "Si", "Si", "Si", "Si", "Si", "Si", "Si", "Si", "Si", "Si", "Si", "Si", "Si", "Si", "Si", "Si", "Si", "Si", "Si", "Si", "Si", "Si", "Si", "Si", "Si", "Si", "Si", "Si", "Si", "Si", "Si", "Si", "Si", "Si", "Si", "Si", "Si", "Si", "Si", "Si", "Si", "Y", "Si", "Si", "Si", "Si", "Si", "Ga", "Y", "Si", "Y", "Y", "Y", "Ga", "Ga", "Ga", "Ga", "Y", "Y", "Y", "Y", "Ga", "Ga", "Ga", "Ga", "Y", "Y", "Y", "Y", "Ga", "Ga", "Ga", "Ga"], "cartesian_positions_angstrom": [[-7.57, 6.394, -13.746], [-5.375, 10.437, -13.893], [-3.569, 6.658, -13.377], [-5.311, 3.299, -13.359], [-2.814, 1.555, -13.52], [-0.35, 5.436, -12.927], [-2.41, 3.832, -12.221], [-3.337, 9.27, -12.172], [-5.703, 5.6, -11.397], [2.012, 5.545, -11.185], [-1.626, 1.712, -11.387], [-2.086, 5.909, -11.026], [-7.659, 3.695, -10.064], [-0.101, 7.883, -10.769], [-0.068, 3.826, -10.242], [-3.805, 3.912, -9.806], [-3.872, 7.663, -9.726], [-1.852, 9.581, -8.902], [-5.881, 5.75, -8.897], [1.684, 5.823, -8.898], [-1.944, 1.858, -8.97], [-1.742, 5.821, -8.745], [1.858, 3.852, -7.507], [-5.779, 3.806, -7.477], [1.924, 7.712, -7.509], [-1.869, 7.767, -7.417], [-1.874, 3.796, -7.498], [0.036, 7.7, -6.095], [-3.841, 3.849, -6.135], [-3.857, 7.694, -6.134], [-7.698, 3.845, -6.12], [0.002, 3.842, -6.1], [0.0, 9.616, -4.76], [-3.846, 5.77, -4.76], [-3.846, 9.616, -4.76], [0.0, 1.923, -4.76], [0.0, 5.77, -4.76], [1.923, 5.77, -3.4], [-1.923, 1.923, -3.4], [-1.923, 5.77, -3.4], [-1.923, 9.616, -3.4], [-5.77, 5.77, -3.4], [1.923, 7.693, -2.04], [-1.923, 3.846, -2.04], [-1.923, 7.693, -2.04], [-5.77, 3.846, -2.04], [-5.77, 7.693, -2.04], [-3.846, 7.693, -0.68], [-7.693, 3.846, -0.68], [0.0, 3.846, -0.68], [0.0, 7.693, -0.68], [-3.846, 3.846, -0.68], [-3.846, 9.616, 0.68], [0.0, 1.923, 0.68], [0.0, 5.77, 0.68], [0.0, 9.616, 0.68], [-3.846, 5.77, 0.68], [-1.923, 5.77, 2.04], [-1.923, 9.616, 2.04], [-5.77, 5.77, 2.04], [1.923, 5.77, 2.04], [-1.923, 1.923, 2.04], [-1.923, 7.693, 3.4], [-5.77, 3.846, 3.4], [-5.77, 7.693, 3.4], [1.923, 7.693, 3.4], [-1.923, 3.846, 3.4], [0.0, 3.846, 4.76], [0.0, 7.693, 4.76], [-3.846, 3.846, 4.76], [-3.846, 7.693, 4.76], [-3.846, 11.539, 4.76], [0.002, 5.763, 6.114], [0.013, 9.62, 6.13], [-3.856, 5.754, 6.109], [-3.842, 9.622, 6.116], [-0.022, 1.931, 6.138], [-1.929, 5.722, 7.457], [-1.914, 9.588, 7.465], [-5.774, 5.774, 7.462], [1.92, 5.793, 7.467], [-1.937, 1.967, 7.547], [-5.811, 3.835, 8.794], [-1.919, 7.62, 8.767], [1.962, 3.871, 8.79], [1.883, 7.704, 8.869], [-1.942, 3.908, 8.954], [-3.81, 7.698, 10.13], [-0.096, 7.604, 10.221], [-3.837, 11.474, 10.235], [0.207, 3.839, 10.311], [-4.04, 3.972, 10.331], [-1.935, 2.15, 11.224], [-0.945, 9.49, 11.463], [-3.339, 9.535, 11.488], [-4.41, 5.978, 11.6], [0.215, 5.798, 11.707], [-6.782, 5.52, 11.568], [-1.8, 5.038, 13.131], [1.08, 3.668, 13.457], [0.296, 8.856, 13.41], [2.998, 7.442, 13.391], [-2.749, 7.846, 13.788], [-4.586, 4.082, 13.751], [-1.735, 2.675, 14.4], [0.136, 6.495, 14.421], [-4.755, 6.543, 15.697], [-2.849, 10.406, 15.682], [-1.96, 5.174, 16.19], [-0.036, 9.018, 16.237], [0.106, 1.709, 16.6], [2.054, 5.58, 16.586], [-4.808, 4.145, 16.945], [-2.831, 8.032, 16.947], [1.939, 8.009, 18.472], [-0.019, 4.218, 18.411], [-2.993, 10.436, 18.914], [-4.932, 6.694, 18.794], [-2.842, 3.156, 19.1], [-0.896, 7.086, 19.297], [0.008, 1.869, 19.694], [1.825, 5.621, 19.764], [-1.231, 9.431, 21.192], [-3.033, 5.664, 20.772]]}}], "notes_on_the_results": {"notes": ["at electron barriers under 0.11 eV the Fermi level is inside r²SCAN's own conduction band, whose electrons may hold the barrier up", "in all of its cells the two crystals have mixed, so the interface isn't abrupt: the barrier there is that of the mixed layer found, and not of the contact's own crystal and face, and the interface energy includes the heat of that reaction, as far as this thin cell and short search let it go", "the search could add or remove atoms at the chemical potentials given, as if from a reservoir, and the interface energy includes what that gained; had the two crystals been their only source, with pure elements left over, the same cells would give 0.72 J/m², or less if those elements reacted in turn"]}, "run_times": ["structure search with the learned potential PET-MAD, 5 runs (124 to 209 atoms): 472 to 1,296 s each on 16 vCPUs (AMD EPYC, Intel Xeon).", "r²SCAN relaxation in our DFT code, 3 runs (124 to 165 atoms): 81 to 300 s each on 16 vCPUs (AMD EPYC).", "r²SCAN single point in our DFT code (125 atoms): 253 s on 16 vCPUs (AMD EPYC).", "r²SCAN single point in our DFT code, 2 runs (124 to 165 atoms): 88 to 321 s each on 16 vCPUs (AMD EPYC, Intel Xeon)."]}